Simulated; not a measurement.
{"formula": "CsNaSnF6", "space_group": "Pbcn", "property": "spin–orbit splittings at the band edges", "method": {"name": "r²SCAN with spin–orbit coupling", "program": "dft", "known_error": "In our tests on 11 semiconductors with no atom heavier than tellurium, r²SCAN's split-off energies were typically 5% under the measured ones (in Carrier and Wei, arXiv:cond-mat/0403409), while its gaps are usually too narrow, and its spin splittings have had only one test against measurement (Sakano et al., arXiv:1205.3005)."}, "notes": ["The bands, and so the gap, were made self-consistent with spin–orbit coupling, with no atom moved.", "The crystal has an inversion, which with time reversal keeps every level twofold, so no band's spins are split.", "The remaining notes are on the crystal's structure and ground state.", "The gap of a halide in r²SCAN is typically 25 to 35% too narrow, by our tests."], "structure": {"cell": {"a": 8.306, "b": 13.383, "c": 11.128}, "sites": [["Cs", "4c", 0, 0.0679, 0.25], ["Cs", "4c", 0, 0.6136, 0.25], ["Na", "8d", 0.2482, 0.358, 0.0733], ["Sn", "8d", 0.2492, 0.3604, 0.4261], ["F", "8d", 0.0193, 0.3787, 0.4625], ["F", "8d", 0.0199, 0.1562, 0.8899], ["F", "8d", 0.2038, 0.0028, 0.9825], ["F", "8d", 0.2159, 0.2191, 0.3803], ["F", "8d", 0.2145, 0.414, 0.2625], ["F", "8d", 0.2205, 0.1888, 0.0931]], "relaxed_in": "r²SCAN", "starting_structure": "a measured one from the Crystallography Open Database"}, "values": {"r²SCAN_gap_without_the_coupling_eV": 6.42, "r²SCAN_gap_with_the_coupling_eV": 6.42, "valence_top_at": "Γ", "conduction_bottom_at": "Γ", "valence_spin_splitting_meV": 0, "valence_spin_splitting_coefficient_α_eV_Å": 0, "conduction_spin_splitting_meV": 0, "conduction_spin_splitting_coefficient_α_eV_Å": 0}, "ground_state": {"method": "r²SCAN", "program": "dft", "energy_above_hull_meV_per_atom": 0, "magnetic_order": "none"}, "notes_on_the_results": {"notes": ["Without the coupling, neither edge is a threefold level that lies clear of the other bands, so no split-off energy is given."]}, "run_times": {"this_property": ["r²SCAN+SOC single point with band energies (72 atoms, 12 k-points, with a search for the band edges over many further k-points): 2.8 min on 16 vCPUs (Intel Xeon)."]}}